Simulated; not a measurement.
{"formula": "Mg2Cu", "space_group": "Fddd", "property": "an error bar on a formation energy", "method": {"name": "BEEF-vdW's ensemble, starting from the crystal as relaxed in r²SCAN", "program": "VASP 6.6.1", "settings": {"compare": "elements"}, "run_in": "BEEF-vdW", "as_run": ["Energies in BEEF-vdW, by VASP. Each spread is one standard deviation over its ensemble of functionals, with the structures and densities held.", "The crystal was relaxed again in BEEF-vdW, without spin, as its ground state had no moments, and its volume grew by 4.8%."], "by_quantity": ["formation energy: BEEF-vdW, with its ensemble's spread"], "in_general": "The crystal, its elements and competing phases are relaxed in BEEF-vdW, which has an ensemble of variants (Wellendorff et al., 2012). All variants are GGAs with the same dispersion, so their spread misses shared errors. Of our 124 nonmagnetic compounds, 65% had a measured enthalpy within one spread. BEEF-vdW's formation enthalpies averaged 0.18 eV per atom too shallow for insulators, 0.12 for carbides, nitrides and borides, and about right for intermetallics. VASP gives the energies, their parts, forces and stresses, and ASE makes the ensemble's members from the parts. Our own scripts step the structures to their minima, take differences between phases, and work out the members' spread and shares."}, "notes": ["Energies in BEEF-vdW, by VASP. Each spread is one standard deviation over its ensemble of functionals, with the structures and densities held.", "It wasn't set against any competing phase."], "values": {"formation_energy_in_BEEF-vdW_in_eV_per_atom": -0.11, "spread_of_the_formation_energy_over_BEEF-vdW's_ensemble_in_eV_per_atom": 0.06}, "structure": {"origin_choice": 2, "cell": {"a": 5.221, "b": 8.96, "c": 18.2}, "sites": [["Mg", "16f", 0.125, 0.2909, 0.125], ["Mg", "16g", 0.125, 0.125, 0.5413], ["Cu", "16g", 0.125, 0.125, 0.2515]], "relaxed_in": "r²SCAN", "starting_structure": "a measured one from the Crystallography Open Database"}, "notes_on_the_results": {"notes": ["The crystal was relaxed again in BEEF-vdW, without spin, as its ground state had no moments, and its volume grew by 4.8%.", "Formation energy: −0.110 eV per atom, with a spread of 0.060, from hcp Mg (space group P6_3/mmc) and fcc Cu (space group Fm-3m)."], "on_the_method": {"uncertainty_of_the_calculation": {"formation energy": "0.06 eV per atom"}}}, "run_times": {"this_calculation": ["VASP, BEEF-vdW single point, 2 runs (12 atoms): 38 s (20 k-points, light settings) and 4.8 min (320 k-points) on 16 vCPUs.", "The learned potential PET-OMat, finite-difference Hessian to precondition DFT's relaxation, 2 runs (12 atoms): 9 s each on 4 vCPUs (AMD EPYC).", "VASP, BEEF-vdW relaxation, 2 runs (12 atoms): 12 min (320 k-points, 3 steps) and 13 min (96 k-points, 7 steps) on 16 vCPUs.", "VASP, BEEF-vdW single point with its error ensemble, 3 runs: from 12 s (1 atom, 20×20×20 k-mesh) to 6.3 min (12 atoms, 320 k-points) on 16 vCPUs (AMD EPYC), summing to 6.9 min.", "Together these used 9.7 vCPU-hours."]}}